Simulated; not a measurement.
{"formula": "Na4AgPd3O8", "space_group": "C2/m", "property": "Bader charges", "method": {"name": "r²SCAN, with Bader's analysis of the density", "program": "our DFT code", "known_error": "In our tests on over 100 crystals, our DFT code's and VASP's mean charges of an element differed by 0.01 e in the median, and by about 0.3 e at most, in perchlorates, where our DFT code's match a calculation with all the electrons."}, "notes": ["Sites are numbered by element in the order of the structure's list, and are given only where an element's atoms differ by 0.05 e or more.", "A Bader charge is not an oxidation state: in a salt it's usually smaller, and in an alloy it also counts how the atoms share the space.", "Our own script averages the atoms' charges, and gives any maximum of the density on a bond between two like atoms of a non-metal or metalloid to those atoms.", "The remaining notes are on the crystal's structure and ground state.", "r²SCAN can choose the wrong magnetic order, or give one to a crystal that really has none."], "caution": "The crystal's structure or ground state is in some doubt; see the notes after the results.", "values": {"mean_charges_e": {"Na": 0.87, "Ag": 0.89, "Pd": 1.25, "O": -1.01}, "charges_of_unlike_sites_e": {"Pd1": 0.84, "Pd2": 1.45, "O1": -1.05, "O2": -1.05, "O3": -0.98}, "mean_basin_volumes_Å3": {"Na": 8.0, "Ag": 16.9, "Pd": 13.2, "O": 12.8}}, "structure": {"cell": {"a": 11.608, "b": 6.087, "c": 6.059, "beta": 116.93}, "sites": [["Na", "2a", 0, 0, 0], ["Na", "2b", 0, 0.5, 0], ["Na", "4f", 0.25, 0.25, 0.5], ["Ag", "2c", 0, 0, 0.5], ["Pd", "2d", 0, 0.5, 0.5], ["Pd", "4e", 0.25, 0.25, 0], ["O", "4i", 0.2162, 0, 0.1839], ["O", "4i", 0.272, 0, 0.8017], ["O", "8j", 0.0576, 0.263, 0.7634]], "relaxed_in": "r²SCAN", "starting_structure": "a calculated one from the Alexandria database"}, "ground_state": {"method": "r²SCAN", "program": "our DFT code", "energy_above_hull_meV_per_atom": 39, "magnetic_order": "antiferromagnetic"}, "notes_on_the_results": {"notes": ["The remaining notes are on the crystal's structure and ground state.", "Without a U, the gap in r²SCAN of a compound with moments on an open d shell can be several times too narrow."]}, "run_times": {"this_property": ["Our DFT code, r²SCAN single point with Bader charges (32 atoms, 108 k-points, spin-polarised): 79 s on 16 vCPUs (Intel Xeon)."]}}